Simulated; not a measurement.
{"formula": "SrAlSi5O2N7", "space_group": "P1", "property": "orbital make-up of the electronic states", "method": {"name": "r²SCAN, with Löwdin's projections of the states", "program": "our DFT code", "known_error": "In our tests on 61 crystals, our DFT code and VASP agreed within 0.05 eV on a centre and 1 point on a share nine times in ten, but another choice of orbitals often changes a share by 10 to 60% of itself, and typically moves a centre by 0.1 eV, or by 0.3 for an early metal's d and 0.7 for a metal's p."}, "notes": ["Our DFT code projects the states on free atoms' orbitals, made orthogonal by Löwdin's method, and our own script averages over energy, so counts and shares are approximate.", "A shell's centre is the mean energy of the middle 80% of its filled states, over all its element's atoms, and its marks are the means around their 10% and 90% points. Its count includes its share of the bonds, so a formally empty shell has one too.", "What a shell has below the lowest energy that is counted, as in the 2s bands of N, O and F, is left out, so its count can be short.", "Energies are from the valence-band top, and states are counted down to −12 eV. A shell may have gaps between its marks, so its centre is a mean and needn't be a level. Weight in a distant band can pull a mark far out, and the centre too.", "The shares of the highest filled and the lowest empty state are means over any states that are degenerate with them. Those within 0.3 eV can differ, since a flatter band nearby can outweigh that state.", "The empty d shell of Sr is projected on for the shares, and not for the counts.", "The d shell of Sr is wide enough to take in part of the neighbours' states, so its weight in the filled states can be too high.", "The remaining notes are on the crystal's structure and ground state.", "The gap in r²SCAN is typically 20 to 30% too narrow, by our tests."], "caution": "Some of these results are doubtful; see the notes after them.", "structure": {"cell": {"a": 4.897, "b": 6.782, "c": 6.814, "alpha": 74.94, "beta": 69.41, "gamma": 68.91}, "sites": [["Sr", "1a", 0, 0, 0], ["Al", "1a", 0.5637, 0.4952, 0.1316], ["Si", "1a", 0.065, 0.2982, 0.3182], ["Si", "1a", 0.2277, 0.8231, 0.4648], ["Si", "1a", 0.2449, 0.4329, 0.8385], ["Si", "1a", 0.5581, 0.1079, 0.518], ["Si", "1a", 0.7322, 0.624, 0.6439], ["O", "1a", 0.3531, 0.7394, 0.2334], ["O", "1a", 0.8157, 0.4651, 0.4758], ["N", "1a", 0.0548, 0.651, 0.6694], ["N", "1a", 0.3768, 0.193, 0.754], ["N", "1a", 0.4328, 0.2638, 0.3018], ["N", "1a", 0.5072, 0.5268, 0.8728], ["N", "1a", 0.5132, 0.8595, 0.5328], ["N", "1a", 0.958, 0.0652, 0.4276], ["N", "1a", 0.9814, 0.4039, 0.0828]], "relaxed_in": "r²SCAN", "starting_structure": "a calculated one from the Materials Project"}, "values": {"filled_shells": {"Al 3p": {"electrons_per_atom": 0.8, "centre_eV": -4.1, "lower_mark_eV": -6.8, "upper_mark_eV": -1.8}, "Si 3p": {"electrons_per_atom": 1.1, "centre_eV": -5.02, "lower_mark_eV": -7.6, "upper_mark_eV": -2.4}, "O 2p": {"electrons_per_atom": 5.2, "centre_eV": -4.33, "lower_mark_eV": -8.0, "upper_mark_eV": -2.0}, "N 2p": {"electrons_per_atom": 4.6, "centre_eV": -3.34, "lower_mark_eV": -7.2, "upper_mark_eV": -0.7}}, "shares_within_0.3_eV_of_the_valence_band_top_percent": {"N 2p": 86, "O 2p": 5, "Si 3p": 3, "Sr 4d": 2, "the rest": 3}, "shares_within_0.3_eV_of_the_conduction_band_bottom_percent": {"Sr 4d": 7, "N 2p": 3, "Al 3p": 2, "Si 3p": 2, "O 2p": 1, "the rest": 85}, "shares_of_the_highest_filled_state_percent": {"N 2p": 86, "O 2p": 8, "Si 3p": 2, "Sr 4d": 1, "the rest": 3}, "shares_of_the_lowest_empty_state_percent": {"Sr 4d": 5, "Al 3p": 2, "Si 3p": 1, "N 2p": 1, "the rest": 91}}, "ground_state": {"method": "r²SCAN", "program": "our DFT code", "energy_above_hull_meV_per_atom": 21, "magnetic_order": "none"}, "notes_on_the_results": {"notes": ["The rest of the states lies in shells that aren't named, such as most elements' outer s, or in no orbital, as between the atoms. At the conduction-band bottom it is so large that the named shells are a poor description. Most metals' empty p shells aren't projected on, so their neighbours' counts and shares take in part of that weight."]}, "run_times": {"this_property": ["Our DFT code, r²SCAN single point with density of states, 2 runs (16 atoms, 96 k-points, 1,053-point k-mesh for the density of states): 54 to 70 s each on 16 vCPUs (AMD EPYC).", "Of these, the runs added for the analysis of the shells (methods run: r²SCAN) used 19 vCPU-minutes.", "Of these, the runs added for the analysis of the band edges (methods run: r²SCAN) used 14 vCPU-minutes.", "A calculation may also rest on runs that weren't added for it."]}}